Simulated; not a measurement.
{"formula": "ZnZr2Se4", "space_group": "Fd-3m", "property": "Bader charges", "method": {"name": "r²SCAN, with Bader's analysis of the density", "program": "our DFT code", "known_error": "In our tests on over 100 crystals, our DFT code's and VASP's mean charges of an element differed by 0.01 e in the median, and by about 0.3 e at most, in perchlorates, where our DFT code's match a calculation with all the electrons."}, "notes": ["A Bader charge is not an oxidation state: in a salt it's usually smaller, and in an alloy it also counts how the atoms share the space.", "Our own script averages the atoms' charges, and gives any maximum of the density on a bond between two like atoms of a non-metal or metalloid to those atoms.", "Electrons between the atoms, as in an electride, count as an atom's unless the density has a maximum there."], "structure": {"origin_choice": 2, "cell": {"a": 10.991}, "sites": [["Zn", "8a", 0.125, 0.125, 0.125], ["Zr", "16d", 0.5, 0.5, 0.5], ["Se", "32e", 0.2523, 0.2523, 0.2523]], "relaxed_in": "r²SCAN", "starting_structure": "a calculated one from the Alexandria database"}, "values": {"mean_charges_e": {"Zn": 0.82, "Zr": 1.86, "Se": -1.13}, "mean_basin_volumes_Å3": {"Zn": 14.9, "Zr": 14.5, "Se": 30.5}}, "ground_state": {"method": "r²SCAN", "program": "our DFT code", "energy_above_hull_meV_per_atom": 70, "magnetic_order": "none"}, "run_times": {"this_property": ["Our DFT code, r²SCAN single point with Bader charges (14 atoms, 7×7×7 k-mesh): 52 s on 4 vCPUs (Intel Xeon)."]}}